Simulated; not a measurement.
{"formula": "C16H12Cl2HgN4O2", "space_group": "P-1", "property": "orbital make-up of the electronic states", "method": {"name": "r²SCAN+rVV10, with Löwdin's projections of the states", "program": "our DFT code", "known_error": "In our tests on 61 crystals, our DFT code and VASP agreed within 0.05 eV on a centre and 1 point on a share nine times in ten, but another choice of orbitals often changes a share by 10 to 60% of itself, and typically moves a centre by 0.1 eV, or by 0.3 for an early metal's d and 0.7 for a metal's p."}, "notes": ["Our DFT code projects the states on free atoms' orbitals, made orthogonal by Löwdin's method, and our own script averages over energy, so counts and shares are approximate.", "A shell's centre is the mean energy of the middle 80% of its filled states, over all its element's atoms, and its marks are the means around their 10% and 90% points. Its count includes its share of the bonds, so a formally empty shell has one too.", "Energies are from the valence-band top, and states are counted down to −12 eV, or −17 for Hg 5d. A shell may have gaps between its marks, so its centre is a mean and needn't be a level. Weight in a distant band can pull a mark far out, and the centre too.", "The shares of the highest filled and the lowest empty state are means over any states that are degenerate with them. Those within 0.3 eV can differ, since a flatter band nearby can outweigh that state.", "The rest of the states lies in shells that aren't named, such as most elements' outer s, or in no orbital, as between the atoms. Most metals' empty p shells aren't projected on, so their neighbours' counts and shares take in part of that weight.", "These states are calculated without spin–orbit coupling, which would split Hg 5d.", "The remaining notes are on the crystal's structure and ground state.", "In a crystal of molecules, the gap in r²SCAN+rVV10 was typically 35 to 45% narrower than by G₀W₀ in our tests."], "caution": "Some of these results are doubtful; see the notes after them.", "structure": {"cell": {"a": 3.819, "b": 7.923, "c": 13.275, "alpha": 94.04, "beta": 92.89, "gamma": 98.09}, "sites": [["Hg", "1a", 0, 0, 0], ["C", "2i", 0.1228, 0.5167, 0.2327], ["C", "2i", 0.0763, 0.6661, 0.1898], ["C", "2i", 0.0576, 0.2036, 0.7537], ["C", "2i", -0.0389, 0.5054, 0.6671], ["C", "2i", 0.2406, 0.9383, 0.7429], ["C", "2i", 0.146, 0.2288, 0.6532], ["C", "2i", 0.0956, 0.3799, 0.6099], ["C", "2i", 0.3497, 0.9557, 0.6401], ["O", "2i", 0.494, 0.8458, 0.5924], ["N", "2i", 0.1052, 0.0541, 0.7958], ["N", "2i", 0.2856, 0.1021, 0.5999], ["H", "2i", -0.0816, 0.6228, 0.6344], ["H", "2i", 0.2291, 0.4173, 0.1889], ["H", "2i", 0.1431, 0.6855, 0.1128], ["H", "2i", 0.2836, 0.8219, 0.7771], ["H", "2i", 0.1687, 0.3968, 0.5331], ["H", "2i", 0.3651, 0.1218, 0.5272], ["Cl", "2i", 0.4575, 0.2335, 0.0389]], "relaxed_in": "r²SCAN+rVV10", "starting_structure": "a measured one from the Crystallography Open Database"}, "values": {"filled_shells": {"Hg 5d": {"electrons_per_atom": 9.9, "centre_eV": -5.98, "lower_mark_eV": -6.8, "upper_mark_eV": -4.3}, "C 2p": {"electrons_per_atom": 2.6, "centre_eV": -5.11, "lower_mark_eV": -9.6, "upper_mark_eV": -1.0}, "O 2p": {"electrons_per_atom": 4.7, "centre_eV": -3.48, "lower_mark_eV": -6.9, "upper_mark_eV": -0.7}, "N 2p": {"electrons_per_atom": 3.5, "centre_eV": -5.36, "lower_mark_eV": -10.4, "upper_mark_eV": -1.1}, "H 1s": {"electrons_per_atom": 0.6, "centre_eV": -6.1, "lower_mark_eV": -9.9, "upper_mark_eV": -3.5}, "Cl 3p": {"electrons_per_atom": 5.5, "centre_eV": -2.37, "lower_mark_eV": -5.0, "upper_mark_eV": -1.3}}, "shares_within_0.3_eV_of_the_valence_band_top_percent": {"C 2p": 66, "O 2p": 18, "N 2p": 15, "the rest": 1}, "shares_within_0.3_eV_of_the_conduction_band_bottom_percent": {"C 2p": 57, "N 2p": 34, "O 2p": 6, "the rest": 3}, "shares_of_the_highest_filled_state_percent": {"C 2p": 66, "O 2p": 17, "N 2p": 15, "Cl 3p": 1, "the rest": 1}, "shares_of_the_lowest_empty_state_percent": {"C 2p": 59, "N 2p": 33, "O 2p": 5, "the rest": 3}}, "ground_state": {"method": "r²SCAN+rVV10", "program": "our DFT code", "energy_above_hull_meV_per_atom": 230, "magnetic_order": "none"}, "notes_on_the_results": {"notes": ["What a shell has below the lowest energy that is counted, as in the 2s bands of N, O and F, is left out, so its count can be short. That limit may run through a band here, so the marks and centres of N 2p may depend on it.", "The remaining notes are on the crystal's structure and ground state.", "The crystal's relaxation moved far from the starting structure.", "Its volume ends 5% smaller and its cell's b ends 8% shorter than in the measured structure from which it began. The calculation leaves out thermal and zero-point expansion."]}, "run_times": {"this_property": ["Our DFT code, r²SCAN+rVV10 single point with density of states (37 atoms, 84 k-points, 525-point k-mesh for the density of states): 1.7 min on 16 vCPUs (AMD EPYC)."]}}